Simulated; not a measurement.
{"formula": "Sr3IrGe3", "space_group": "Cmcm", "property": "relaxed structure and formation energy", "method": {"name": "r²SCAN", "program": "dft", "known_error": "On alloys and other crystals with few anions or none in our tests, it missed measured formation enthalpies by 0.05 eV per atom and volumes by 1.5% on average. Its competing phases and elements may have used any of our builds. Put on one zero, their energies agreed within 0.13 meV per atom in nine of ten, but about one magnetic run in fifty ended in another state."}, "notes": ["A learned potential took the relaxation's first steps, and DFT finished it. No distortion of lower symmetry was looked for, except any that an order of spins or orbitals brings, so the crystal may be unstable against one.", "The values with spin–orbit coupling rest on a further run, with no atom moved. All the others leave it out.", "The hull is built from a list of measured and predicted phases of these elements, in the same method. Most of those were relaxed by a learned potential and then loosely by DFT, which in a few left the potential's cell as it was.", "In our tests the cohesive energies of 22 transition metals missed by 0.4 eV per atom on average, and a compound carries its elements' errors in proportion.", "The states at the Fermi level are averaged over about 0.1 eV.", "A label such as Sr1 counts that element's sites, in the structure's order.", "The formation energy is relative to fcc Sr (ferromagnetic in r²SCAN, unlike the real metal; the moments lower that metal by about 8 meV per Sr atom), fcc Ir and diamond Ge.", "Our list of phases has no other structure of this formula, so none was compared."], "values": {"formation_energy_eV_per_atom": -0.618, "energy_above_hull_meV_per_atom": 90, "cohesive_energy_eV_per_atom": 4.07, "band_gap_eV": 0.0, "states_at_fermi_level_per_eV_per_atom": 0.45, "unenhanced_sommerfeld_coefficient_mJ_per_K2_per_mol_of_atoms": 1.07, "density_g_per_cm3": 6.43, "volume_Å3_per_atom": 24.81, "magnetic_order": "none", "formation_energy_with_spin_orbit_eV_per_atom": -0.617, "band_gap_with_spin_orbit_eV": 0.0, "states_at_fermi_level_with_spin_orbit_per_eV_per_atom": 0.45, "dimensions_of_bonding": 3, "is_polar": false, "nearest_neighbours_Å": {"Ir–Ge": 2.58, "Ge–Ge": 2.76, "Sr–Ge": 3.15}, "neighbours": {"Sr1": "7 Ge (2 at 3.17, 4 at 3.28 and 1 at 3.35 Å), 2 Ir at 3.53 Å and 6 Sr (2 at 3.83 and 4 at 3.89 Å)", "Sr2": "6 Ge at 3.15 to 3.27 Å, 3 Ir (1 at 3.39 and 2 at 3.67 Å) and 5 Sr (2 at 3.62, 1 at 3.83 and 2 at 3.89 Å)", "Ir": "4 Ge at 2.58 Å and 8 Sr (2 at 3.39, 2 at 3.53 and 4 at 3.67 Å)", "Ge1": "2 Ge at 2.76 Å (114° apart) and 7 Sr (4 at 3.15, 2 at 3.17 and 1 at 3.35 Å)", "Ge2": "2 Ir at 2.58 Å, 2 Ge at 2.76 Å and 6 Sr at 3.25 to 3.28 Å"}, "lowest_mixture_of_other_formulas": [{"formula": "SrGe", "space_group": "Cmcm", "share_of_atoms": 0.5, "formation_energy_eV_per_atom": -0.721, "structure_is_from": "the Materials Project"}, {"formula": "Sr3Ir4Ge4", "space_group": "I-43m", "share_of_atoms": 0.393, "formation_energy_eV_per_atom": -0.707, "structure_is_by_analogy": true}, {"formula": "Sr2Ge", "space_group": "Pnma", "share_of_atoms": 0.107, "formation_energy_eV_per_atom": -0.649, "structure_is_from": "the Materials Project"}], "energy_above_that_mixture_meV_per_atom": 90}, "structure": {"cell": {"a": 4.356, "b": 11.321, "c": 14.09}, "sites": [["Sr", "4c", 0, 0.0125, 0.25], ["Sr", "8f", 0, 0.2712, 0.6014], ["Ir", "4a", 0, 0, 0], ["Ge", "4c", 0, 0.3088, 0.25], ["Ge", "8f", 0, 0.4411, 0.0859]], "relaxed_in": "r²SCAN", "before_relaxation": {"source": "a calculated one from the Alexandria database", "space_group": "Cmcm", "cell": {"a": 4.374, "b": 11.398, "c": 14.223}, "sites": [["Sr", "4c", 0, 0.0126, 0.25], ["Sr", "8f", 0, 0.2722, 0.6013], ["Ir", "4a", 0, 0, 0], ["Ge", "4c", 0, 0.3081, 0.25], ["Ge", "8f", 0, 0.4405, 0.086]]}}, "notes_on_the_results": {"notes": ["No lower state came from starting with parallel or opposed spins."]}, "run_times": {"relaxation_and_ground_state": ["The learned potential PET-MAD, first guess at the structure, which DFT may not use (14 atoms): 10 s on 4 vCPUs (Intel Xeon).", "r²SCAN single point, 2 runs (14 atoms): 17 s (96 k-points, light settings) and 38 s (24 k-points, spin-polarised) on 4 vCPUs (Intel Xeon).", "r²SCAN single point, 8 runs: from 7 s (14 atoms, 288 k-points) to 27 s (28 atoms, 48 k-points, spin-polarised, light settings) on 16 vCPUs, summing to 2.2 min.", "r²SCAN relaxation (14 atoms, 180 k-points, 5 steps): 21 s on 16 vCPUs (Intel Xeon).", "r²SCAN single point with band energies (14 atoms, 180 k-points, bands at 150 k-points): 33 s on 16 vCPUs (Intel Xeon).", "r²SCAN single point with density of states (14 atoms, 54 k-points, 432-point k-mesh for the density of states): 30 s on 16 vCPUs (Intel Xeon).", "r²SCAN+SOC single point with density of states (14 atoms, 54 k-points, 432-point k-mesh for the density of states): 29 s on 16 vCPUs (Intel Xeon).", "Together these used 69 vCPU-minutes."]}}